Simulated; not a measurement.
{"formula": "ScWReO8", "space_group": "P3m1", "property": "Bader charges", "method": {"name": "r²SCAN+rVV10, with Bader's analysis of the density", "program": "our DFT code", "known_error": "In our tests on over 100 crystals, our DFT code's and VASP's mean charges of an element differed by 0.01 e in the median, and by about 0.3 e at most, in perchlorates, where our DFT code's match a calculation with all the electrons."}, "notes": ["Sites are numbered by element in the order of the structure's list, and are given only where an element's atoms differ by 0.05 e or more.", "A Bader charge is not an oxidation state: in a salt it's usually smaller, and in an alloy it also counts how the atoms share the space.", "Our own script averages the atoms' charges, and gives any maximum of the density on a bond between two like atoms of a non-metal or metalloid to those atoms.", "The values leave out spin–orbit coupling.", "The remaining notes are on the crystal's structure and ground state.", "In a wide-gap oxide of Ti, V, Nb, Ta, Mo or W, the gap in r²SCAN+rVV10 is typically 0 to 15% below the measured edge of absorption, by our tests."], "structure": {"cell": {"a": 5.886, "c": 5.735}, "sites": [["Sc", "1a", 0, 0, 0], ["W", "1b", "1/3", "2/3", 0.2828], ["Re", "1c", "2/3", "1/3", 0.6788], ["O", "1b", "1/3", "2/3", 0.5847], ["O", "1c", "2/3", "1/3", 0.3819], ["O", "3d", 0.1672, 0.8328, 0.1837], ["O", "3d", 0.8278, 0.1722, 0.7756]], "relaxed_in": "r²SCAN+rVV10", "starting_structure": "a calculated one, made by putting other elements into a structure from the Materials Project or the Crystallography Open Database and relaxing it with the learned potential PET-OMat"}, "values": {"mean_charges_e": {"Sc": 2.21, "W": 2.98, "Re": 2.99, "O": -1.02}, "charges_of_unlike_sites_e": {"O1": -1.0, "O2": -0.84, "O3": -1.13, "O4": -0.98}, "mean_basin_volumes_Å3": {"Sc": 8.5, "W": 11.4, "Re": 11.5, "O": 17.4}}, "ground_state": {"method": "r²SCAN+rVV10", "program": "our DFT code", "energy_above_hull_meV_per_atom": 5, "magnetic_order": "none"}, "run_times": {"this_property": ["Our DFT code, r²SCAN+rVV10 single point with Bader charges (11 atoms, 336 k-points): 32 s on 4 vCPUs (Intel Xeon)."]}}